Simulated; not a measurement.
{"formula": "Ti2RhAu", "space_group": "P4/mmm", "property": "Bader charges", "method": {"name": "r²SCAN, with Bader's analysis of the density", "program": "our DFT code", "known_error": "In our tests on over 100 crystals, our DFT code's and VASP's mean charges of an element differed by 0.01 e in the median, and by about 0.3 e at most, in perchlorates, where our DFT code's match a calculation with all the electrons."}, "notes": ["A Bader charge is not an oxidation state: in a salt it's usually smaller, and in an alloy it also counts how the atoms share the space.", "Our own script averages the atoms' charges, and gives any maximum of the density on a bond between two like atoms of a non-metal or metalloid to those atoms.", "Electrons between the atoms, as in an electride, count as an atom's unless the density has a maximum there.", "The values leave out spin–orbit coupling.", "The remaining notes are on the crystal's structure and ground state.", "r²SCAN can give a metal moments that are too large, or that the real one lacks, and can choose the wrong order."], "values": {"mean_charges_e": {"Ti": 1.36, "Rh": -1.48, "Au": -1.23}, "mean_basin_volumes_Å3": {"Ti": 10.4, "Rh": 20.2, "Au": 22.4}}, "structure": {"cell": {"a": 2.934, "c": 7.358}, "sites": [["Ti", "2g", 0, 0, 0.2313], ["Rh", "1c", 0.5, 0.5, 0], ["Au", "1d", 0.5, 0.5, 0.5]], "relaxed_in": "r²SCAN", "starting_structure": "a calculated one from the Alexandria database"}, "ground_state": {"method": "r²SCAN", "program": "our DFT code", "energy_above_hull_meV_per_atom": 48, "magnetic_order": "antiferromagnetic"}, "run_times": {"this_property": ["Our DFT code, r²SCAN single point with Bader charges (8 atoms, 1,734 k-points, spin-polarised): 30 s on 16 vCPUs (AMD EPYC)."]}}